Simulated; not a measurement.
{"series": "Capture at the levels of N_i in β-Si₃N₄", "what_changes": "the charge", "about": "These values are gathered from the members' own records, and the series may have further members that aren't given here. A pair of members is compared in the methods that have both. The methods disagree on it if two put it in opposite orders, each by more than any stated margin, and it's otherwise too close to tell if one is within that margin. Signs are counted likewise. A percentage is null where the mean size is within the margin. Agreement between methods doesn't show that they're right.", "quantities": [{"quantity": "the level above the valence band, in eV", "methods_and_checks": ["DFT, in supercells of 120 to 224 sites, with the screened hybrid HSE06, r²SCAN with 1/ε∞ of exact exchange (DD-r²SCAN), the middle-range hybrid HISS and plain r²SCAN. Each has its own band edges and its own curves, along the line between the two charges' minima. A small v is a vacancy. HSE06's levels passed their lab check, missing 55 measured ones, mostly in Si, Ge and GaN, by 0.13 eV on average (10% of the gap), while HISS's and r²SCAN's failed it. HSE06's differences within a host missed by 0.14 eV, nearly their own mean size, its only three in oxides were about 0.4 eV too shallow, and no gate oxide or silicon nitride was checked."], "members": [{"member": "(+2/+1)", "note": "It's outside the gap in r²SCAN.", "HSE06": 0.25, "DD-r²SCAN": 0.79, "HISS": 0.63, "r²SCAN": -0.23}, {"member": "(+1/0)", "HSE06": 1.17, "DD-r²SCAN": 1.6, "HISS": 1.56, "r²SCAN": 0.58}, {"member": "(-1/-2)", "note": "-2 is never the stable charge. Its own record has further notes.", "HSE06": 4.11, "r²SCAN": 3.33}], "agreement": {"margin": 0.03, "all methods": {"on_each_pair's_order": {"agree": 3, "disagree": 0}}, "r²SCAN against HSE06": {"on_each_pair's_order": {"agree": 3, "disagree": 0}, "mean_difference": -0.617, "mean_absolute_difference_as_percent_of_the_mean_size": 33.5, "mean_absolute_difference_in_changes_between_members_as_percent_of_their_mean_size": 7.8}, "DD-r²SCAN against HSE06": {"on_each_member's_sign": {"disagree": 0}, "on_each_pair's_order": {"disagree": 0}, "mean_difference": 0.485, "mean_absolute_difference_as_percent_of_the_mean_size": 68.3, "mean_absolute_difference_in_changes_between_members_as_percent_of_their_mean_size": 12.0}, "HISS against HSE06": {"on_each_member's_sign": {"disagree": 0}, "on_each_pair's_order": {"disagree": 0}, "mean_difference": 0.385, "mean_absolute_difference_as_percent_of_the_mean_size": 54.2, "mean_absolute_difference_in_changes_between_members_as_percent_of_their_mean_size": 1.1}}}, {"quantity": "the mean of the two charges' relaxation energies, in eV", "methods_and_checks": ["DFT, in supercells of 120 to 224 sites, with the screened hybrid HSE06, r²SCAN with 1/ε∞ of exact exchange (DD-r²SCAN), the middle-range hybrid HISS and plain r²SCAN. Each has its own band edges and its own curves, along the line between the two charges' minima. A small v is a vacancy. These missed their lab check: 20 in HSE06, mostly in GaN, were too large by 0.17 eV on average (53% of their mean), as an offset and not a factor, though changes within a host were good to 28%."], "members": [{"member": "(+2/+1)", "note": "HSE06's, DD-r²SCAN's, HISS's and r²SCAN's rest on an extended curve.", "HSE06": 1.28, "DD-r²SCAN": 1.42, "HISS": 1.52, "r²SCAN": 1.06}, {"member": "(+1/0)", "HSE06": 1.07, "DD-r²SCAN": 1.12, "HISS": 1.18, "r²SCAN": 0.94}, {"member": "(-1/-2)", "note": "-2 is never the stable charge. Its own record has further notes. HSE06's and r²SCAN's rest on an extended curve.", "HSE06": 2.83, "r²SCAN": 2.51}], "agreement": {"margin": 0.03, "all methods": {"on_each_member's_sign": {"agree": 3, "disagree": 0}, "on_each_pair's_order": {"agree": 3, "disagree": 0}}, "r²SCAN against HSE06": {"on_each_member's_sign": {"agree": 3, "disagree": 0}, "on_each_pair's_order": {"agree": 3, "disagree": 0}, "mean_difference": -0.223, "mean_absolute_difference_as_percent_of_the_mean_size": 12.9, "mean_absolute_difference_in_changes_between_members_as_percent_of_their_mean_size": 10.8}, "DD-r²SCAN against HSE06": {"on_each_member's_sign": {"disagree": 0}, "on_each_pair's_order": {"disagree": 0}, "mean_difference": 0.095, "mean_absolute_difference_as_percent_of_the_mean_size": 8.1, "mean_absolute_difference_in_changes_between_members_as_percent_of_their_mean_size": 42.9}, "HISS against HSE06": {"on_each_member's_sign": {"disagree": 0}, "on_each_pair's_order": {"disagree": 0}, "mean_difference": 0.175, "mean_absolute_difference_as_percent_of_the_mean_size": 14.9, "mean_absolute_difference_in_changes_between_members_as_percent_of_their_mean_size": 61.9}}}, {"quantity": "the classical barrier to capturing a hole, in eV, where the level is in the gap and the curves give one under 2.5", "methods_and_checks": ["DFT, in supercells of 120 to 224 sites, with the screened hybrid HSE06, r²SCAN with 1/ε∞ of exact exchange (DD-r²SCAN), the middle-range hybrid HISS and plain r²SCAN. Each has its own band edges and its own curves, along the line between the two charges' minima. A small v is a vacancy. These missed their lab check: half of 16 in HSE06 were 0.12 to 2.3 eV where the measured activation energy is under 0.09, so a high one doesn't show that the real capture is slow."], "members": [{"member": "(+2/+1)", "note": "DD-r²SCAN's rests on an extended curve."}, {"member": "(+1/0)", "HSE06": 0.01, "DD-r²SCAN": 0.08, "HISS": 0.04, "r²SCAN": 0.03}, {"member": "(-1/-2)", "note": "-2 is never the stable charge. Its own record has further notes."}]}]}